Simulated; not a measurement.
{"conductor": "WC (WC type)", "space_group": "P-6m2 (187)", "shape": "a free-standing (0001) film with both faces ending in W", "atoms_in_the_bare_cut's_repeat": "W4C3", "nominal_thickness_nm_at_r²SCAN's_lattice": 0.99, "series": ["The (0001) films of WC (WC type) with both faces ending in W", "Conductors' bare films of about 1.15 nm in thickness"], "about": "The ballistic conductance counts the channels that are open along the current, with the atoms at rest. It's the most that this perfect periodic structure could pass, with ideal contacts, and isn't a resistivity: a real line conducts far less once it's longer than a mean free path, and roughness can scatter its surface's states most.", "method": "Plane-wave PAW DFT in VASP, in r²SCAN, PBEsol, RPBE and PBEsol+SOC, at 450 eV, with the datasets C and W_sv, about 15 Å of vacuum and no dipole correction. The structure is r²SCAN's, and in PBEsol and RPBE it's scaled evenly to that method's own bulk volume, without being relaxed again. PBEsol+SOC adds spin–orbit coupling to PBEsol's converged potential, without further self-consistency. The self-consistent run, which gives the work function, has a Gaussian smearing of 0.06 eV, and k-points that span 60 Å or more. In its fixed potential we took the bands and their slopes at 406 k-points in r²SCAN, on a mesh that is 2 times as fine near the Fermi level. Our own script then continued each level linearly across its cell of that mesh, found the chemical potential at 300 K, and averaged the number of open channels over the electrons' energies. The bulk's values are calculated likewise, along the same direction. The nominal thickness is that of a layer that holds the conductor's atoms at the bulk's mean volume for an atom. The excess energy is at 0 K, over as much of the bulk crystal as its atoms make, with the rest as W metal. That is a lower bound, as the conductor may form a richer compound before it can stand beside that element. 1 fΩ m² is 10⁻¹⁵ Ω m², and one quantum is 77.5 µS.", "structure_found_by": "It's a flat cut through the crystal. It keeps r²SCAN's bulk lattice along its plane, in the shortest repeat. PBEsol relaxed all its atoms, both as cut and from a shaken start with no symmetry. The shaken one ended no lower, to within 4 meV, so r²SCAN then relaxed the other. Longer repeats and other packings weren't searched, so it needn't be the lowest form, and a real film might reconstruct or break up. r²SCAN's relaxation has 0.1 eV of smearing, and k-points that span 40 Å or more. With those it also tried a start with parallel moments and one with mixed signs. No moment of 0.1 μB stayed that lowers the cell by 3 meV, so the final runs start with no spin.", "tests": "Our sums gave free electrons' exact conductance within 1% in one, two and three dimensions, but they can miscount at a node or a small gap, usually upwards, unless the mesh there is very fine. Several metals' bulk conductances are within about 1% of those that a second code, our DFT code, gave by another method, and CoSi's and CuAl2's within 3%. A finer mesh moved most tested bulks' by at most about 1%. In seven films, of Cu, Ru, Mo, NiAl, MoP, CoSi and NbAs, a cutoff of 600 eV, 5 Å more vacuum, denser k-points or a finer mesh for the bands moved r²SCAN's conductance by at most 1.1%, its excess energy by 0.4% and its work function by 0.03 eV (0.7%). ", "lab_check": "The conductance hasn't been checked against measurements. The work functions missed our check, on 24 clean faces of ten elements, in films of 1.5 nm or more, against Derry, Kern and Worth's recommended values (as arXiv:1902.07811 quotes them). On average r²SCAN's were 0.28 eV (5.9%) off, PBEsol's 0.20 eV (4.2%) and RPBE's 0.41 eV (8.7%), mostly too low, where our mark was 5%. Their changes between faces were 38 to 43% off, against a mark of 35%, though about 89% had the right sign.", "results": {"r²SCAN": {"ballistic_conductance_along": {"[11-20]": {"in_quanta_of_2e2_over_h_per_nm_of_width": 6.01, "per_area_of_the_cross_section_per_fOhm_m2": 0.469, "the_bulk's_per_fOhm_m2": 0.264, "over_the_bulk's": 1.77, "quanta_with_the_chemical_potential_shifted_by_eV": {"-0.2": 6.44, "-0.1": 6.42, "+0.1": 5.43, "+0.2": 4.52}, "conductivity_over_the_bulk's_if_all_states_had_one_lifetime": 1.71}, "[1-100]": {"in_quanta_of_2e2_over_h_per_nm_of_width": 5.99, "per_area_of_the_cross_section_per_fOhm_m2": 0.467, "the_bulk's_per_fOhm_m2": 0.264, "over_the_bulk's": 1.77, "quanta_with_the_chemical_potential_shifted_by_eV": {"-0.2": 6.43, "-0.1": 6.4, "+0.1": 5.44, "+0.2": 4.59}, "conductivity_over_the_bulk's_if_all_states_had_one_lifetime": 1.71}}, "density_of_states_at_the_chemical_potential_per_eV_and_atom_of_the_conductor": 0.218, "the_bulk's_density_of_states": 0.135, "work_function_eV": 5.08, "excess_energy_eV_per_atom": 0.469, "excess_energy_per_nominal_surface_J_m2": 3.57}, "PBEsol": {"lengths_scaled_by": 0.9952, "ballistic_conductance_along": {"[11-20]": {"in_quanta_of_2e2_over_h_per_nm_of_width": 6.62, "per_area_of_the_cross_section_per_fOhm_m2": 0.519, "the_bulk's_per_fOhm_m2": 0.303, "over_the_bulk's": 1.71, "quanta_with_the_chemical_potential_shifted_by_eV": {"-0.2": 7.27, "-0.1": 7.04, "+0.1": 6.15, "+0.2": 5.86}, "conductivity_over_the_bulk's_if_all_states_had_one_lifetime": 1.73}, "[1-100]": {"in_quanta_of_2e2_over_h_per_nm_of_width": 6.63, "per_area_of_the_cross_section_per_fOhm_m2": 0.519, "the_bulk's_per_fOhm_m2": 0.303, "over_the_bulk's": 1.71, "quanta_with_the_chemical_potential_shifted_by_eV": {"-0.2": 7.23, "-0.1": 7.02, "+0.1": 6.2, "+0.2": 6.0}, "conductivity_over_the_bulk's_if_all_states_had_one_lifetime": 1.73}}, "density_of_states_at_the_chemical_potential_per_eV_and_atom_of_the_conductor": 0.222, "the_bulk's_density_of_states": 0.15, "work_function_eV": 4.99, "excess_energy_eV_per_atom": 0.476, "excess_energy_per_nominal_surface_J_m2": 3.66}, "RPBE": {"lengths_scaled_by": 1.0065, "ballistic_conductance_along": {"[11-20]": {"in_quanta_of_2e2_over_h_per_nm_of_width": 6.27, "per_area_of_the_cross_section_per_fOhm_m2": 0.485, "the_bulk's_per_fOhm_m2": 0.275, "over_the_bulk's": 1.76, "quanta_with_the_chemical_potential_shifted_by_eV": {"-0.2": 6.92, "-0.1": 6.72, "+0.1": 5.69, "+0.2": 5.0}, "conductivity_over_the_bulk's_if_all_states_had_one_lifetime": 1.75}, "[1-100]": {"in_quanta_of_2e2_over_h_per_nm_of_width": 6.26, "per_area_of_the_cross_section_per_fOhm_m2": 0.485, "the_bulk's_per_fOhm_m2": 0.275, "over_the_bulk's": 1.76, "quanta_with_the_chemical_potential_shifted_by_eV": {"-0.2": 6.88, "-0.1": 6.69, "+0.1": 5.72, "+0.2": 5.09}, "conductivity_over_the_bulk's_if_all_states_had_one_lifetime": 1.75}}, "density_of_states_at_the_chemical_potential_per_eV_and_atom_of_the_conductor": 0.233, "the_bulk's_density_of_states": 0.151, "work_function_eV": 4.82, "excess_energy_eV_per_atom": 0.419, "excess_energy_per_nominal_surface_J_m2": 3.15}, "PBEsol+SOC": {"lengths_scaled_by": 0.9952, "ballistic_conductance_along": {"[11-20]": {"in_quanta_of_2e2_over_h_per_nm_of_width": 6.77, "per_area_of_the_cross_section_per_fOhm_m2": 0.53, "the_bulk's_per_fOhm_m2": 0.298, "over_the_bulk's": 1.78, "quanta_with_the_chemical_potential_shifted_by_eV": {"-0.2": 7.01, "-0.1": 7.01, "+0.1": 6.56, "+0.2": 6.1}, "conductivity_over_the_bulk's_if_all_states_had_one_lifetime": 1.79}, "[1-100]": {"in_quanta_of_2e2_over_h_per_nm_of_width": 6.77, "per_area_of_the_cross_section_per_fOhm_m2": 0.53, "the_bulk's_per_fOhm_m2": 0.298, "over_the_bulk's": 1.78, "quanta_with_the_chemical_potential_shifted_by_eV": {"-0.2": 6.96, "-0.1": 6.97, "+0.1": 6.56, "+0.2": 6.08}, "conductivity_over_the_bulk's_if_all_states_had_one_lifetime": 1.79}}, "density_of_states_at_the_chemical_potential_per_eV_and_atom_of_the_conductor": 0.251, "the_bulk's_density_of_states": 0.156}}, "agreement_on_the_conductance_per_area": {"[11-20]": {"range_across_methods_as_percent_of_their_mean": 12, "it_is": "above the bulk's in every method"}, "[1-100]": {"range_across_methods_as_percent_of_their_mean": 13, "it_is": "above the bulk's in every method"}}, "inside_the_film": {"about": "In r²SCAN. The shares of the conductance along [11-20] weigh each state by its projections on the atoms' spheres, which favour d orbitals.", "layers": 7, "spacings_of_the_top_layers_in_the_bulk_and_here_A": [[1.42, 1.356], [1.42, 1.439], [1.42, 1.422]], "percent_of_the_conductance_by_layer_from_the_top": [["W", 30.8], ["C", 3.5], ["W", 14.8], ["C", 1.6], ["W", 14.8], ["C", 3.5], ["W", 30.8]]}, "structure_in_r²SCAN": {"repeat_A": [[2.9164, 0.0, 0.0], [1.4582, 2.5256, 0.0]], "currents'_directions": {"[11-20]": [1.0, 0.0, 0.0], "[1-100]": [0.0, -1.0, 0.0]}, "atoms_A": [["W", 0.0, 0.0, 7.533], ["C", 1.458, 0.842, 8.889], ["W", 0.0, 0.0, 10.328], ["C", 1.458, 0.842, 11.75], ["W", 0.0, 0.0, 13.172], ["C", 1.458, 0.842, 14.611], ["W", 0.0, 0.0, 15.967]]}, "run_times": ["r²SCAN relaxation of a bulk crystal, in VASP, 4 runs (1 to 2 atoms): 13 to 41 s each on 16 vCPUs (AMD EPYC, Intel Xeon).", "r²SCAN bands of a bulk crystal, in VASP (2 atoms): 1,062 s on 16 vCPUs (AMD EPYC).", "PBEsol relaxation of a bulk crystal, in VASP, 4 runs (1 to 2 atoms): 5 to 50 s each on 16 vCPUs (AMD EPYC, Intel Xeon).", "PBEsol bands of a bulk crystal, in VASP (2 atoms): 257 s on 16 vCPUs (AMD EPYC).", "RPBE relaxation of a bulk crystal, in VASP, 4 runs (1 to 2 atoms): 10 to 38 s each on 16 vCPUs (AMD EPYC, Intel Xeon).", "RPBE bands of a bulk crystal, in VASP (2 atoms): 310 s on 16 vCPUs (AMD EPYC).", "PBEsol bands with spin–orbit coupling of a bulk crystal, in VASP (2 atoms): 1,563 s on 16 vCPUs (AMD EPYC).", "PBEsol relaxation of a film, in VASP, 2 runs (7 atoms): 70 to 176 s each on 16 vCPUs (Intel Xeon).", "r²SCAN relaxation of a film, in VASP (7 atoms): 130 s on 16 vCPUs (AMD EPYC).", "r²SCAN single point of a film, in VASP, 2 runs (7 atoms): 95 to 231 s each on 16 vCPUs (AMD EPYC, Intel Xeon).", "r²SCAN bands of a film, in VASP (7 atoms): 740 s on 16 vCPUs (AMD EPYC).", "r²SCAN single point of a bulk crystal, in VASP, 2 runs (1 to 2 atoms): 15 to 33 s each on 16 vCPUs (AMD EPYC, Intel Xeon).", "PBEsol bands of a film, in VASP (7 atoms): 457 s on 16 vCPUs (AMD EPYC).", "PBEsol single point of a bulk crystal, in VASP, 2 runs (1 to 2 atoms): 16 to 19 s each on 16 vCPUs (AMD EPYC, Intel Xeon).", "RPBE bands of a film, in VASP (7 atoms): 331 s on 16 vCPUs (AMD EPYC).", "RPBE single point of a bulk crystal, in VASP, 2 runs (1 to 2 atoms): 11 to 18 s each on 16 vCPUs (AMD EPYC, Intel Xeon).", "PBEsol bands with spin–orbit coupling of a film, in VASP (7 atoms): 1,668 s on 16 vCPUs (AMD EPYC)."]}